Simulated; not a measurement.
{"what": "The passage of one Cd atom through graphene with a divacancy.", "series": ["Metals through graphene with a divacancy (the metal changes)", "Cd through openings in graphene (the opening changes)", "Cd through sheets with a divacancy (the sheet changes)"], "method": "Plane-wave PAW DFT in our DFT code, with a smooth cutoff about 390 eV, Gaussian smearing of 0.05 eV, a dipole correction and a search for lower electronic states at each minimum and top. Structures, and every value that names no other method, are from r²SCAN+rVV10 on a shifted 2×2 k-mesh, at its own lattice constant. The values of HSE06+rVV10, rev-vdW-DF2, RPBE are single points at those structures, and not their own minima or saddles. HSE06's rVV10 has our DFT code's own fitted damping. RPBE has no dispersion. Each value under energies includes the change that r²SCAN+rVV10 gave on a shifted 4×4 k-mesh. The periodic cell is neutral, with one guest, and the sheet free-standing, with no substrate, metal film or field. Energies are static, with no zero-point or thermal terms, and with collinear spin and no spin–orbit coupling.", "search": "The learned potential PET-MAD-S 1.6 proposed the structures: it dropped the atom on up to ten spots of each face (or of one, where they're alike) and put it at 16 random places in the sheet, all within 2.5 Å of the defect's middle, and relaxed 4 ways through, of which 1 had its minima relaxed in DFT. The minima and tops given here were then relaxed in r²SCAN+rVV10, with every atom free and the cell fixed, the tops by a climbing elastic band. The atom was also dropped into the widest channel in r²SCAN+rVV10 itself. The path is the lowest over all those hops, which may be joined through copies by symmetry. Hops that looked far lower than the highest weren't climbed. No path was tried on which the atom stays behind in place of one of the sheet's, so a lower route may exist.", "lab_check": "The barriers are unchecked, as we found no measured one for a metal's passage through a known opening. Against related measurements, mostly on supported sheets or bulk crystals, r²SCAN+rVV10 missed two of our marks. Taking a top under the free atom's energy plus 0.3 eV as passable, it gave 4 of 5 reported outcomes (3 of them inferred with DFT's help), but not the only one that was blocked, Au at bilayer silica. For K on graphene it gave a binding 46% (0.46 eV) stronger, and a height just over 7% lower, than those on graphite, against marks of 25% and 7%. It met our marks on 6 bond lengths in graphene's holes (1.2% off on average; 4 are EXAFS fits of N-doped carbon powders) and on adatoms' sites and magnetism (5 of 6 right, but not Co's site).", "known_errors": "The search can miss a lower path or minimum. A second one, with other random starts and twice the effort, moved 5 of 58 random cases' barriers by over 0.1 eV: one down by 0.4 eV (53%), and four up by 8 to 14%. Another learned potential led DFT to a barrier over 0.1 eV lower in 2 of 27 (by 4 to 5%), and to such a deeper minimum in 1 of 28 (by 7% of its binding). Cells about twice as large moved 10 barriers by 0.05 eV on average (1.5% of their mean, but 45% of the smallest), and their binding energies by up to 7%, though the cases that depend most on the k-mesh weren't among them. In 4 cases VASP, on the same structures, differed by up to 0.02 eV in the barrier (at most 8%) and up to 0.13 eV in the binding energy (29% of that one).", "definitions": "A minimum counts if the guest has pulled none of the sheet's atoms from its place and lies within 3.3 Å of the defect's axis, or else only where no other was found. A landing is the lowest such one that an atom dropped from that side relaxed into, which can lie within the sheet, or at which the proposed paths stopped at over 0.5 Å from the middle on that side, if the way from there has the same top. A barrier is the path's top over that landing, so it leaves out the energy to get away again afterwards. The binding energy is the free atom's and the empty sheet's, less that of the deepest minimum that counts, which needn't lie on the path. A height is over the sheet's middle plane, as that lies about the atom. The solid metal is hcp Cd.", "empty_sheet": {"cell": "C70", "unstrained_lattice_constant_A": 2.455, "faces_are_alike": true, "widest_straight_channel_radius_to_the_nuclei_A": 1.77, "buckling_A": 0.01, "cell_moment_muB": {"r²SCAN+rVV10": 0.0, "HSE06+rVV10": 0.0, "rev-vdW-DF2": 0.0, "RPBE": 0.0}, "work_function_of_the_upper_face_eV": 4.47, "about": "This is the lowest form that was found from starts near the plain cut. One whose atoms have hopped to other sites could be lower.", "largest_move_as_the_opening_relaxed_A": 0.34}, "free_atom_moment_muB": {"r²SCAN+rVV10": 0.0, "HSE06+rVV10": 0.0, "rev-vdW-DF2": 0.0, "RPBE": 0.0}, "outcome": "A trap lies on the path, out of which the atom has to climb about 2.0 eV in r²SCAN+rVV10, more than the barrier from above.", "energies": {"barrier_from_above_eV": {"r²SCAN+rVV10": 0.9, "HSE06+rVV10": 1.16, "rev-vdW-DF2": 1.34, "RPBE": 1.71}, "binding_energy_eV": {"r²SCAN+rVV10": 1.4, "HSE06+rVV10": 1.29, "rev-vdW-DF2": 0.49, "RPBE": -0.55}, "top_over_the_free_atom_eV": {"r²SCAN+rVV10": 0.64, "HSE06+rVV10": 0.93, "rev-vdW-DF2": 1.19, "RPBE": 1.94}, "top_over_the_deepest_minimum_eV": {"r²SCAN+rVV10": 2.04, "HSE06+rVV10": 2.22, "rev-vdW-DF2": 1.69, "RPBE": 1.4}, "deepest_minimum_over_the_solid_metal_eV": {"r²SCAN+rVV10": -0.08}, "top_over_the_solid_metal_eV": {"r²SCAN+rVV10": 1.97}, "deepest_minimum_over_an_adatom_on_the_perfect_sheet_eV": {"r²SCAN+rVV10": -1.23, "HSE06+rVV10": -1.11, "rev-vdW-DF2": -0.35, "RPBE": 0.43}, "top_over_an_adatom_on_the_perfect_sheet_eV": {"r²SCAN+rVV10": 0.81, "HSE06+rVV10": 1.11, "rev-vdW-DF2": 1.33, "RPBE": 1.83}}, "agreement": {"barrier_from_above": "The 4 functionals span 0.81 eV (90% of r²SCAN+rVV10's value), and agree on the sign.", "binding_energy": "The 4 functionals span 1.95 eV (139% of r²SCAN+rVV10's value), and differ in sign.", "top_over_the_free_atom": "The 4 functionals span 1.30 eV (203% of r²SCAN+rVV10's value), and agree on the sign."}, "landing_from_above": {"height_A": 2.65, "nearest_neighbours_A": {"C": [3.17, 3.17, 3.19, 3.19]}, "guest_hirshfeld_moment_muB": 0.0, "guest_bader_charge_e": 0.15, "largest_move_of_a_sheet_atom_A": 0.06, "cell_moment_muB": {"r²SCAN+rVV10": 0.0, "HSE06+rVV10": 0.0, "rev-vdW-DF2": 0.0, "RPBE": 0.0}, "work_function_of_the_upper_face_eV": 4.5}, "deepest_minimum": {"height_A": 0.34, "nearest_neighbours_A": {"C": [2.02, 2.02, 2.02, 2.02]}, "guest_hirshfeld_moment_muB": 0.0, "guest_bader_charge_e": 0.94, "sheet_bonds_opened": ["C–C from 1.81 to 2.81 Å", "C–C from 1.81 to 2.81 Å"], "largest_move_of_a_sheet_atom_A": 0.69, "cell_moment_muB": {"r²SCAN+rVV10": 0.0, "HSE06+rVV10": 0.0, "rev-vdW-DF2": 0.0, "RPBE": 0.0}, "work_function_of_the_upper_face_eV": 4.29}, "top_of_the_path": {"height_A": 1.48, "nearest_neighbours_A": {"C": [2.26, 2.26, 2.47, 2.47]}, "guest_hirshfeld_moment_muB": 0.26, "guest_bader_charge_e": 0.7, "sheet_bonds_opened": ["C–C from 1.81 to 2.37 Å", "C–C from 1.81 to 2.37 Å"], "largest_move_of_a_sheet_atom_A": 0.41, "cell_moment_muB": {"r²SCAN+rVV10": 0.0, "HSE06+rVV10": 0.0, "rev-vdW-DF2": 0.0, "RPBE": 0.0}, "work_function_of_the_upper_face_eV": 4.13, "energy_of_bending_the_sheet_alone_eV": 1.68}, "path": {"about": "From above to below, in r²SCAN+rVV10, without the finer mesh. Energies count from the landing from above, and the images' include the smearing's entropy.", "steps": [{"minimum_eV": 0.0, "height_A": 2.65, "nearest_neighbours_A": {"C": [3.17, 3.17, 3.19, 3.19]}}, {"hop": "climbed", "top_eV": 0.89, "images_height_A": [2.65, 2.05, 1.48, 0.37, 0.34], "images_eV": [0.0, 0.18, 0.9, -1.05, -1.15], "images_cell_moment_muB": [0, 0, 0, 0, 0]}, {"minimum_eV": -1.15, "height_A": 0.34, "nearest_neighbours_A": {"C": [2.02, 2.02, 2.02, 2.02]}}, {"hop": "climbed", "top_eV": "at one of its ends", "images_height_A": [0.34, 0.31, -0.05, -0.33, -0.34], "images_eV": [-1.15, -1.15, -1.16, -1.15, -1.15], "images_cell_moment_muB": [0, 0, 0, 0, 0]}, {"minimum_eV": -1.15, "height_A": -0.34, "nearest_neighbours_A": {"C": [2.02, 2.02, 2.02, 2.02]}}, {"hop": "a copy of another by symmetry", "top_eV": 0.89, "images_height_A": [-0.34, -0.37, -1.48, -2.05, -2.65], "images_eV": [-1.15, -1.05, 0.9, 0.18, 0.0], "images_cell_moment_muB": [0, 0, 0, 0, 0]}, {"minimum_eV": 0.0, "height_A": -2.65, "nearest_neighbours_A": {"C": [3.17, 3.17, 3.19, 3.19]}}], "crosses_this_far_from_the_axis_A": 0.0}, "structures": {"about": "Cartesian positions in Å, from r²SCAN+rVV10, of the guest and of 24 of the sheet's atoms about its way.", "cell": [[14.728, 0.0, 0.0], [-7.364, 12.755, 0.0], [0.0, 0.0, 14.0]], "empty": ["C -1.94 2.46 0.00", "C -0.87 1.54 0.00", "C -1.89 3.87 0.00", "C 1.89 -3.87 0.01", "C 0.87 -1.54 0.00", "C 1.94 -2.46 0.00", "C 1.77 0.02 0.00", "C 3.10 -0.45 0.00", "C 0.43 2.20 0.00", "C 1.69 1.48 0.00", "C -0.64 4.52 0.00", "C 0.53 3.72 0.00", "C 3.20 -1.84 0.01", "C 4.29 0.30 0.00", "C 2.95 2.32 0.00", "C 4.23 1.71 0.00", "C -4.29 -0.30 0.00", "C -2.95 -2.32 0.00", "C -3.10 0.45 0.00", "C -1.77 -0.02 0.00", "C -3.20 1.84 0.00", "C -0.53 -3.72 0.00", "C -1.69 -1.48 0.00", "C -0.43 -2.20 0.00"], "landing_from_above": ["Cd -0.01 0.01 2.64", "C -1.94 2.46 0.03", "C -0.86 1.55 -0.01", "C -1.88 3.87 0.03", "C 1.88 -3.87 0.02", "C 0.86 -1.55 -0.01", "C 1.94 -2.46 0.02", "C 1.77 0.03 -0.01", "C 3.10 -0.45 0.02", "C 0.44 2.21 -0.05", "C 1.69 1.49 -0.06", "C -0.64 4.52 -0.01", "C 0.54 3.72 -0.04", "C 3.19 -1.84 0.04", "C 4.29 0.30 0.02", "C 2.96 2.33 -0.05", "C 4.24 1.71 -0.01", "C -4.29 -0.30 0.02", "C -2.96 -2.33 -0.05", "C -3.10 0.45 0.03", "C -1.77 -0.03 -0.01", "C -3.19 1.84 0.04", "C -0.54 -3.72 -0.04", "C -1.69 -1.49 -0.05", "C -0.44 -2.21 -0.05"], "deepest_minimum": ["Cd 0.00 0.00 0.61", "C -1.80 2.50 0.24", "C -0.54 1.93 0.36", "C -1.82 3.92 0.06", "C 1.82 -3.92 0.11", "C 0.54 -1.93 0.46", "C 1.80 -2.50 0.29", "C 1.94 0.50 0.36", "C 3.06 -0.31 0.24", "C 0.66 2.60 0.18", "C 1.92 1.87 0.18", "C -0.61 4.64 -0.04", "C 0.64 3.97 -0.04", "C 3.03 -1.75 0.24", "C 4.30 0.38 0.06", "C 3.12 2.54 -0.04", "C 4.32 1.79 -0.04", "C -4.31 -0.38 0.12", "C -3.12 -2.54 0.06", "C -3.07 0.31 0.29", "C -1.94 -0.50 0.46", "C -3.03 1.75 0.24", "C -0.64 -3.98 0.05", "C -1.92 -1.88 0.30", "C -0.66 -2.60 0.30"], "top_of_the_path": ["Cd 0.01 0.03 1.52", "C -1.87 2.47 -0.01", "C -0.70 1.74 -0.12", "C -1.86 3.89 -0.02", "C 1.86 -3.89 0.09", "C 0.69 -1.76 0.30", "C 1.88 -2.47 0.18", "C 1.85 0.26 -0.11", "C 3.08 -0.39 0.00", "C 0.56 2.40 -0.12", "C 1.80 1.68 -0.12", "C -0.62 4.58 -0.05", "C 0.59 3.85 -0.08", "C 3.12 -1.80 0.09", "C 4.30 0.34 -0.01", "C 3.04 2.43 -0.08", "C 4.28 1.75 -0.05", "C -4.30 -0.34 0.09", "C -3.04 -2.43 -0.03", "C -3.08 0.39 0.17", "C -1.87 -0.28 0.30", "C -3.12 1.80 0.09", "C -0.59 -3.85 -0.02", "C -1.80 -1.69 0.06", "C -0.56 -2.40 0.06"]}, "run_times": ["relaxation with r²SCAN+rVV10 in our DFT code (2 atoms): 4 s on 8 vCPUs (AMD EPYC).", "starting structures, relaxed by the learned potential PET-MAD-S 1.6 (70 atoms): 71 s on 4 vCPUs (AMD EPYC).", "r²SCAN+rVV10 relaxations in our DFT code, with searches for lower electronic states, 24 runs (70 to 71 atoms): 85 to 391 s each on 16 vCPUs (AMD EPYC, AMD EPYC 9755, Intel Xeon, Intel Xeon 6975P-C).", "a search for resting places and paths, by the learned potential PET-MAD-S 1.6 (71 atoms): 300 s on 8 vCPUs (Intel Xeon).", "r²SCAN+rVV10 climbing elastic band in our DFT code, with a search for lower electronic states at its top, 2 runs (71 atoms): 188 to 516 s each on 16 vCPUs (AMD EPYC, Intel Xeon).", "single points in our DFT code, with searches for lower electronic states, by r²SCAN+rVV10, rev-vdW-DF2, RPBE, 5 runs (1 to 71 atoms): 16 to 3,105 s each on 16 vCPUs (AMD EPYC, Intel Xeon).", "HSE06+rVV10 single point in our DFT code, started from r²SCAN+rVV10's, with searches for lower electronic states, 4 runs (1 to 71 atoms): 13 to 50 s each on one H100.", "single points in our DFT code, with searches for lower electronic states, by r²SCAN+rVV10 (70 atoms): 99 s on 16 vCPUs (AMD EPYC).", "HSE06+rVV10 single point in our DFT code, started from r²SCAN+rVV10's, with searches for lower electronic states (70 atoms): 30 s on one H200.", "r²SCAN+rVV10 relaxation of the solid metal in our DFT code (2 atoms): 7 s on 8 vCPUs (AMD EPYC)."]}